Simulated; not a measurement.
{"formula": "C5H5NO4S", "space_group": "P2_12_12_1", "property": "orbital make-up of the electronic states", "method": {"name": "r²SCAN+rVV10, with Löwdin's projections of the states", "program": "our DFT code", "known_error": "In our tests on 61 crystals, our DFT code and VASP agreed within 0.05 eV on a centre and 1 point on a share nine times in ten, but another choice of orbitals often changes a share by 10 to 60% of itself, and typically moves a centre by 0.1 eV, or by 0.3 for an early metal's d and 0.7 for a metal's p."}, "notes": ["Our DFT code projects the states on free atoms' orbitals, made orthogonal by Löwdin's method, and our own script averages over energy, so counts and shares are approximate.", "A shell's centre is the mean energy of the middle 80% of its filled states, over all its element's atoms, and its marks are the means around their 10% and 90% points. Its count includes its share of the bonds, so a formally empty shell has one too.", "Energies are from the valence-band top, and states are counted down to −12 eV. A shell may have gaps between its marks, so its centre is a mean and needn't be a level. Weight in a distant band can pull a mark far out, and the centre too.", "The shares of the highest filled and the lowest empty state are means over any states that are degenerate with them. Those within 0.3 eV can differ, since a flatter band nearby can outweigh that state.", "The rest of the states lies in shells that aren't named, such as most elements' outer s, or in no orbital, as between the atoms.", "The remaining notes are on the crystal's structure and ground state.", "In a crystal of molecules, the gap in r²SCAN+rVV10 was typically 35 to 45% narrower than by G₀W₀ in our tests."], "caution": "Some of these results are doubtful; see the notes after them.", "structure": {"cell": {"a": 6.674, "b": 8.513, "c": 10.611}, "sites": [["C", "4a", 0.0003, 0.0918, 0.3869], ["C", "4a", 0.047, 0.6506, 0.2338], ["C", "4a", 0.1547, 0.5766, 0.0245], ["C", "4a", 0.1537, 0.3867, 0.5592], ["C", "4a", 0.2416, 0.6889, 0.2618], ["H", "4a", -0.0299, 0.2997, 0.7011], ["H", "4a", 0.0277, 0.3997, 0.4962], ["H", "4a", 0.1235, 0.5339, 0.9306], ["H", "4a", 0.2037, 0.014, 0.5008], ["H", "4a", 0.2127, 0.2636, 0.8522], ["O", "4a", 0.0471, 0.2405, 0.0419], ["O", "4a", 0.1873, 0.056, 0.4121], ["O", "4a", 0.2213, 0.7031, 0.7166], ["O", "4a", 0.2442, 0.0303, 0.1375], ["N", "4a", 0.1139, 0.332, 0.6755], ["S", "4a", 0.146, 0.1844, 0.1546]], "relaxed_in": "r²SCAN+rVV10", "starting_structure": "a measured one from the Crystallography Open Database"}, "values": {"filled_shells": {"C 2p": {"electrons_per_atom": 2.7, "centre_eV": -4.84, "lower_mark_eV": -9.9, "upper_mark_eV": -0.6}, "H 1s": {"electrons_per_atom": 0.6, "centre_eV": -6.35, "lower_mark_eV": -10.4, "upper_mark_eV": -3.5}, "O 2p": {"electrons_per_atom": 4.8, "centre_eV": -2.77, "lower_mark_eV": -7.0, "upper_mark_eV": -0.3}, "N 2p": {"electrons_per_atom": 3.6, "centre_eV": -6.16, "lower_mark_eV": -10.8, "upper_mark_eV": -1.6}, "S 3p": {"electrons_per_atom": 1.5, "centre_eV": -6.24, "lower_mark_eV": -10.6, "upper_mark_eV": -3.9}}, "shares_within_0.3_eV_of_the_valence_band_top_percent": {"O 2p": 75, "C 2p": 18, "N 2p": 6, "the rest": 1}, "shares_within_0.3_eV_of_the_conduction_band_bottom_percent": {"C 2p": 69, "N 2p": 16, "O 2p": 9, "S 3p": 1, "the rest": 5}, "shares_of_the_highest_filled_state_percent": {"O 2p": 68, "C 2p": 23, "N 2p": 8, "the rest": 1}, "shares_of_the_lowest_empty_state_percent": {"C 2p": 68, "N 2p": 17, "O 2p": 10, "S 3p": 1, "the rest": 5}}, "ground_state": {"method": "r²SCAN+rVV10", "program": "our DFT code", "energy_above_hull_meV_per_atom": 194, "magnetic_order": "none"}, "notes_on_the_results": {"notes": ["What a shell has below the lowest energy that is counted, as in the 2s bands of N, O and F, is left out, so its count can be short. That limit may run through a band here, so the marks and centres of H 1s, N 2p and S 3p may depend on it.", "The remaining notes are on the crystal's structure and ground state.", "Its volume ends 5% smaller than in the measured structure from which it began. The calculation leaves out thermal and zero-point expansion."]}, "run_times": {"this_property": ["Our DFT code, r²SCAN+rVV10 single point with density of states (64 atoms, 36 k-points, 378-point k-mesh for the density of states): 4.2 min on 16 vCPUs (Intel Xeon)."]}}